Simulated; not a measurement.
{"formula": "NbMoB", "space_group": "Cmcm", "property": "electric field gradients and quadrupole couplings", "method": {"name": "r²SCAN", "program": "dft", "known_error": "In our tests on 74 crystals, 83 quadrupole couplings of various elements lay typically 10% from the measured ones, and within 25% four times in five, though small ones can be far off."}, "notes": ["The gradients are for atoms at rest. Vzz is the tensor's principal value of largest size. A coupling is the size of eQVzz/h, for the isotope's tabulated quadrupole moment Q (Stone, IAEA, INDC(NDS)-0833, 2021)."], "caution": "Some of these results are doubtful; see the notes after them.", "structure": {"cell": {"a": 3.256, "b": 14.957, "c": 3.169}, "sites": [["Nb", "4c", 0, 0.0865, 0.25], ["Mo", "4c", 0, 0.2988, 0.25], ["B", "4c", 0, 0.4661, 0.25]], "relaxed_in": "r²SCAN", "starting_structure": "a calculated one from the Alexandria database"}, "values": {"sites": {"Nb": {"Vzz_1e21_V_per_m2": 2.03, "asymmetry": 0.15, "isotope": "93Nb", "quadrupole_coupling_size_MHz": 15.7, "highest_NQR_line_MHz": 2.62}, "Mo": {"Vzz_1e21_V_per_m2": 1.74, "asymmetry": 0.13, "isotope": "95Mo", "quadrupole_coupling_size_MHz": 0.923, "highest_NQR_line_MHz": 0.276}, "B": {"Vzz_1e21_V_per_m2": 0.29, "asymmetry": 0.6, "Vzz_axis": "along c", "isotope": "11B", "quadrupole_coupling_size_MHz": 0.287, "highest_NQR_line_MHz": 0.152}}}, "ground_state": {"method": "r²SCAN", "program": "dft", "energy_above_hull_meV_per_atom": 42, "magnetic_order": "none"}, "notes_on_the_results": {"notes": ["By Löwdin's projections, B's p orbital along the axis of Vzz holds 0.81 electrons, and the two across it 0.92 each on average. These counts move charge from anions to cations, so they compare only between sites with like neighbours, and to about 0.03 electron. In our tests an imbalance of under 0.2 electron followed the gradient poorly.", "At Nb and Mo, a coarser mesh of k-points may change the gradient by up to a quarter, or by 0.04 × 10²¹ V/m² where it is small."]}, "run_times": {"this_property": ["r²SCAN single point with electric field gradients (6 atoms, 5,440 k-points): 13 s on 16 vCPUs (AMD EPYC).", "r²SCAN single point with electric field gradients (6 atoms, 2,520 k-points): 21 s on 4 vCPUs (AMD EPYC).", "r²SCAN single point (6 atoms, 1,200 k-points): 14 s on 4 vCPUs (AMD EPYC).", "Together these used 5.8 vCPU-minutes."]}}